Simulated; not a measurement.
{"formula": "Tl2FeCl2F2", "space_group": "C2/m", "property": "effective masses", "method": {"name": "r²SCAN+U+rVV10 without spin–orbit coupling or phonons, as the bare bands' conductivity masses, averaged over each edge's carriers at 300 K", "program": "The DFT code and BoltzTraP2 26.3.1"}, "notes": ["The layers lie in the ab plane.", "A carrier's mass is the harmonic mean over directions.", "The distance to the next band is the least at one k-point, among the states within 0.1 eV of the edge.", "Spin–orbit coupling on its heavy atoms can change the masses markedly.", "The moments are held in their order, which a real crystal may have lost at 300 K. Another order, even of nearly the same energy, can halve or double a heavy mass.", "Values are capped at 50 mₑ. A heavier mass is only rough, and the interpolation's noise can make it far too light.", "These masses can depend strongly on the U, and with the same U two codes differed by a quarter in one of our tests. Real carriers in such a crystal may hop as small polarons, which are left out.", "The remaining notes are on the crystal's structure and ground state.", "In our tests on five chlorides and bromides, the gap in r²SCAN with a U was up to 1.5 eV too narrow. We have tested no fluoride, whose gap may be several eV too narrow.", "With spin–orbit coupling a gap in r²SCAN+U+rVV10 is usually too narrow, so it needn't be nearer the real one than the gap without.", "r²SCAN+U+rVV10 can choose the wrong magnetic order, or give one to a crystal that really has none."], "caution": "Some of these results are doubtful; see the notes after them.", "structure": {"cell": {"a": 12.171, "b": 3.789, "c": 7.513, "beta": 119.52}, "sites": [["Tl", "4i", 0.1736, 0, 0.7054], ["Fe", "2a", 0, 0, 0], ["Cl", "4i", 0.4506, 0, 0.7403], ["F", "4i", 0.1757, 0, 0.061]], "relaxed_in": "r²SCAN+U+rVV10 (U = 2.5 eV on Fe)", "starting_structure": "a calculated one from the Alexandria database"}, "values": {"electron_mass_mₑ": 0.42, "electron_masses_by_direction_mₑ": {"at 10° from a": 0.32, "at 10° from the normal to the ab plane": 0.47, "along b": 0.53}, "electron_mass_within_layers_mₑ": 0.4, "electron_density_of_states_mass_mₑ": 0.68, "effective_density_of_conduction_states_at_300_K_per_cm3": 1.4e+19, "distance_to_the_next_conduction_band_of_its_spin_eV": 0.63, "hole_mass_mₑ": 27, "hole_masses_by_direction_mₑ": {"along b": 9.2, "along c": "over 50", "normal to the bc plane": "over 50"}, "hole_mass_within_layers_mₑ": 18, "hole_density_of_states_mass_mₑ": 22, "effective_density_of_valence_states_at_300_K_per_cm3": 2.6e+21, "distance_to_the_next_valence_band_of_its_spin_eV": 0.7}, "ground_state": {"method": "r²SCAN+U+rVV10", "program": "dft", "energy_above_hull_meV_per_atom": 23, "magnetic_order": "antiferromagnetic"}, "notes_on_the_results": {"notes": ["Holes: 9.24 mₑ along b, 560 along c and 14000 normal to the bc plane, with a harmonic mean of 27.2. Within the layers the mass runs from 9.24 mₑ along b to 2100 along a, with a harmonic mean of 18.4, or 15.6 with the heavier counted as 50. Their density-of-states mass, with all bands and valleys, is 21.9 mₑ. At the edge's own wavevector, the next band of its spin lies 0.95 eV lower. Among the states within 0.1 eV of the edge, that vertical distance falls to about 0.70 eV.", "The magnetic cell is twice as large as the crystal's primitive cell. That folds the bands, so the next band can be the same one, brought from another wavevector."], "on_the_method": {"known_error": "We have no test on magnets or on bands as narrow as its holes', whose masses depend strongly on the functional and the U, and whose real carriers often hop as small polarons."}}, "run_times": {"this_property": ["r²SCAN+U+rVV10 single point with band energies, 7 runs (14 atoms, 144 k-points, spin-polarised): from 12 s (bands at 1 k-point) to 59 s (bands at 320 k-points) on 16 vCPUs (Intel Xeon), summing to 4.5 min.", "BoltzTraP2, band interpolation and Boltzmann transport (14 atoms, 6 bands, 780 irreducible k-points): 29 s on 4 vCPUs (Intel Xeon).", "Together these used 74 vCPU-minutes."]}}